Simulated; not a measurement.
{"formula": "Pb2Rh2O7", "space_group": "Fd-3m", "property": "effective masses", "method": {"name": "r²SCAN without spin–orbit coupling or phonons, as the bare bands' conductivity masses, averaged over each edge's carriers at 300 K", "program": "The DFT code and BoltzTraP2 26.3.1", "known_error": "We have no test on the edges of a gap that may lie between d levels, whose masses depend strongly on the functional."}, "notes": ["The distance to the next band is the least at one k-point, among the states within 0.1 eV of the edge.", "A density-of-states mass gives the effective density of states at 300 K, and can lie under the conductivity mass where a band isn't parabolic.", "Spin–orbit coupling on its heavy atoms can change the masses markedly."], "caution": "Some of these results are doubtful; see the notes after them.", "structure": {"origin_choice": 2, "cell": {"a": 10.164}, "sites": [["Pb", "16c", 0, 0, 0], ["Rh", "16d", 0.5, 0.5, 0.5], ["O", "8a", 0.125, 0.125, 0.125], ["O", "48f", 0.4169, 0.125, 0.125]], "relaxed_in": "r²SCAN", "starting_structure": "a calculated one from the Alexandria database"}, "values": {"electron_mass_mₑ": 1.9, "electron_density_of_states_mass_mₑ": 1.6, "effective_density_of_conduction_states_at_300_K_per_cm3": 5.2e+19, "conduction_bottom_at": "Γ", "distance_to_the_next_conduction_band_eV": 0.97, "hole_mass_mₑ": 1.7, "hole_density_of_states_mass_mₑ": 5.3, "effective_density_of_valence_states_at_300_K_per_cm3": 3.1e+20, "valence_top_at": "X", "distance_to_the_next_valence_band_eV": 0.0}, "ground_state": {"method": "r²SCAN", "program": "dft", "energy_above_hull_meV_per_atom": 0, "magnetic_order": "none"}, "notes_on_the_results": {"notes": ["Two bands meet at the valence top, to within 5 meV.", "The gap of these bands, 0.62 eV, is well under HSE06's with spin–orbit coupling, 1.16, but HSE06 can overstate the gaps of such compounds, so either may be the nearer.", "The remaining notes are on the crystal's structure and ground state.", "In our tests on compounds of Rh, Ir, Pd, Pt or Au with oxygen or a halogen, so narrow a gap in r²SCAN was typically 45 to 65% narrower than HSE06's, which may itself be too wide."]}, "run_times": {"this_property": ["r²SCAN single point with band energies, 2 runs (22 atoms, 5×5×5 k-mesh): 16 s (bands at 16 k-points) and 17 s (bands at 24 k-points) on 4 vCPUs (Intel Xeon).", "r²SCAN single point with band energies, 4 runs (22 atoms, 5×5×5 k-mesh): from 22 s (bands at 96 k-points) to 35 s (bands at 194 k-points) on 16 vCPUs (Intel Xeon), summing to 1.9 min.", "BoltzTraP2, band interpolation and Boltzmann transport (22 atoms, 7 bands, 290 irreducible k-points): 10 s on 4 vCPUs (Intel Xeon).", "Together these used 33 vCPU-minutes."]}}